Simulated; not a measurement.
{"series": "Capture at the levels of Pd_Al in α-Al₂O₃", "what_changes": "the charge", "about": "These values are gathered from the members' own records, and the series may have further members that aren't given here. A pair of members is compared in the methods that have both. The methods disagree on it if two put it in opposite orders, each by more than any stated margin, and it's otherwise too close to tell if one is within that margin. Signs are counted likewise. A percentage is null where the mean size is within the margin. Agreement between methods doesn't show that they're right.", "quantities": [{"quantity": "the level above the valence band, in eV", "methods_and_checks": ["DFT, in supercells of 120 to 224 sites, with the screened hybrid HSE06, r²SCAN with 1/ε∞ of exact exchange (DD-r²SCAN), the middle-range hybrid HISS and plain r²SCAN. Each has its own band edges and its own curves, along the line between the two charges' minima. A small v is a vacancy. HSE06's levels passed their lab check, missing 55 measured ones, mostly in Si, Ge and GaN, by 0.13 eV on average (10% of the gap), while HISS's and r²SCAN's failed it. HSE06's differences within a host missed by 0.14 eV, nearly their own mean size, its only three in oxides were about 0.4 eV too shallow, and no gate oxide or silicon nitride was checked."], "members": [{"member": "(+1/0)", "HSE06": 2.93, "DD-r²SCAN": 3.65, "HISS": 3.29, "r²SCAN": 2.34}, {"member": "(0/-1)", "note": "Its own record has further notes.", "HSE06": 3.6, "DD-r²SCAN": 4.22, "HISS": 3.97, "r²SCAN": 2.98}, {"member": "(-1/-2)", "HSE06": 5.73, "DD-r²SCAN": 6.87, "HISS": 6.35, "r²SCAN": 5.11}, {"member": "(-2/-3)", "note": "Its own record has further notes.", "HSE06": 6.62, "DD-r²SCAN": 7.98, "HISS": 7.57, "r²SCAN": 5.81}], "agreement": {"margin": 0.03, "all methods": {"on_each_member's_sign": {"agree": 4, "disagree": 0}, "on_each_pair's_order": {"agree": 6, "disagree": 0}}, "DD-r²SCAN against HSE06": {"on_each_member's_sign": {"agree": 4, "disagree": 0}, "on_each_pair's_order": {"agree": 6, "disagree": 0}, "mean_difference": 0.96, "mean_absolute_difference_as_percent_of_the_mean_size": 20.3, "mean_absolute_difference_in_changes_between_members_as_percent_of_their_mean_size": 20.0}, "HISS against HSE06": {"on_each_member's_sign": {"agree": 4, "disagree": 0}, "on_each_pair's_order": {"agree": 6, "disagree": 0}, "mean_difference": 0.575, "mean_absolute_difference_as_percent_of_the_mean_size": 12.2, "mean_absolute_difference_in_changes_between_members_as_percent_of_their_mean_size": 15.3}, "r²SCAN against HSE06": {"on_each_member's_sign": {"agree": 4, "disagree": 0}, "on_each_pair's_order": {"agree": 6, "disagree": 0}, "mean_difference": -0.66, "mean_absolute_difference_as_percent_of_the_mean_size": 14.0, "mean_absolute_difference_in_changes_between_members_as_percent_of_their_mean_size": 5.0}}}, {"quantity": "the mean of the two charges' relaxation energies, in eV", "methods_and_checks": ["DFT, in supercells of 120 to 224 sites, with the screened hybrid HSE06, r²SCAN with 1/ε∞ of exact exchange (DD-r²SCAN), the middle-range hybrid HISS and plain r²SCAN. Each has its own band edges and its own curves, along the line between the two charges' minima. A small v is a vacancy. These missed their lab check: 20 in HSE06, mostly in GaN, were too large by 0.17 eV on average (53% of their mean), as an offset and not a factor, though changes within a host were good to 28%."], "members": [{"member": "(+1/0)", "HSE06": 1.36, "DD-r²SCAN": 1.46, "HISS": 1.48, "r²SCAN": 1.23}, {"member": "(0/-1)", "note": "Its own record has further notes.", "DD-r²SCAN": 1.54, "HISS": 1.57, "r²SCAN": 1.3}, {"member": "(-1/-2)", "HSE06": 1.51, "DD-r²SCAN": 1.6, "HISS": 1.6, "r²SCAN": 1.45}, {"member": "(-2/-3)", "note": "Its own record has further notes.", "HSE06": 1.68, "DD-r²SCAN": 1.67, "HISS": 1.68, "r²SCAN": 1.64}]}, {"quantity": "the classical barrier to capturing an electron, in eV, where the level is in the gap and the curves give one under 2.5", "methods_and_checks": ["DFT, in supercells of 120 to 224 sites, with the screened hybrid HSE06, r²SCAN with 1/ε∞ of exact exchange (DD-r²SCAN), the middle-range hybrid HISS and plain r²SCAN. Each has its own band edges and its own curves, along the line between the two charges' minima. A small v is a vacancy. These missed their lab check: half of 16 in HSE06 were 0.12 to 2.3 eV where the measured activation energy is under 0.09, so a high one doesn't show that the real capture is slow."], "members": [{"member": "(+1/0)", "note": "HSE06's is over 2.5."}, {"member": "(0/-1)", "note": "Its own record has further notes."}, {"member": "(-1/-2)", "note": "HSE06's, DD-r²SCAN's, HISS's and r²SCAN's rest on an extended curve.", "r²SCAN": 0.06}, {"member": "(-2/-3)", "note": "Its own record has further notes.", "HSE06": 0.01, "DD-r²SCAN": 0.03, "HISS": 0.0, "r²SCAN": 0.03}]}, {"quantity": "the classical barrier to capturing a hole, in eV, where the level is in the gap and the curves give one under 2.5", "methods_and_checks": ["DFT, in supercells of 120 to 224 sites, with the screened hybrid HSE06, r²SCAN with 1/ε∞ of exact exchange (DD-r²SCAN), the middle-range hybrid HISS and plain r²SCAN. Each has its own band edges and its own curves, along the line between the two charges' minima. A small v is a vacancy. These missed their lab check: half of 16 in HSE06 were 0.12 to 2.3 eV where the measured activation energy is under 0.09, so a high one doesn't show that the real capture is slow."], "members": [{"member": "(+1/0)"}, {"member": "(0/-1)", "note": "Its own record has further notes. HSE06's, DD-r²SCAN's, HISS's and r²SCAN's rest on an extended curve."}, {"member": "(-1/-2)", "note": "HSE06's is over 2.5."}, {"member": "(-2/-3)", "note": "Its own record has further notes. HSE06's is over 2.5."}]}]}